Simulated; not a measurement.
{"formula": "Sr2Zn3AlSn4", "space_group": "P-4m2", "property": "electric field gradients and quadrupole couplings", "method": {"name": "r²SCAN", "program": "dft", "known_error": "In our tests on 74 crystals, 83 quadrupole couplings of various elements lay typically 10% from the measured ones, and within 25% four times in five, though small ones can be far off."}, "notes": ["The gradients are for atoms at rest. Vzz is the tensor's principal value of largest size. A coupling is the size of eQVzz/h, for the isotope's tabulated quadrupole moment Q (Stone, IAEA, INDC(NDS)-0833, 2021). A site's number counts its element's sites in the structure's order.", "Spin–orbit coupling is left out, which can move the gradients at and beside Sn. In our tests it moved some heavy elements' by next to nothing, and Bi's in Bi₂Se₃ by over half."], "structure": {"cell": {"a": 4.706, "c": 11.186}, "sites": [["Sr", "2g", 0, 0.5, 0.2505], ["Zn", "1a", 0, 0, 0], ["Zn", "2g", 0, 0.5, 0.6331], ["Al", "1b", 0.5, 0.5, 0], ["Sn", "1c", 0.5, 0.5, 0.5], ["Sn", "1d", 0, 0, 0.5], ["Sn", "2g", 0, 0.5, 0.8675]], "relaxed_in": "r²SCAN", "starting_structure": "a calculated one from the Alexandria database"}, "values": {"sites": {"Sr": {"Vzz_1e21_V_per_m2": 1.29, "asymmetry": 0.17, "isotope": "87Sr", "quadrupole_coupling_size_MHz": 9.53, "highest_NQR_line_MHz": 1.59}, "Zn1": {"Vzz_1e21_V_per_m2": -2.24, "asymmetry": 0.0, "isotope": "67Zn", "quadrupole_coupling_size_MHz": 6.6, "highest_NQR_line_MHz": 1.98}, "Zn2": {"Vzz_1e21_V_per_m2": -2.06, "asymmetry": 0.1, "isotope": "67Zn", "quadrupole_coupling_size_MHz": 6.09, "highest_NQR_line_MHz": 1.82}, "Al": {"Vzz_1e21_V_per_m2": -1.42, "asymmetry": 0.0, "Vzz_axis": "along c", "isotope": "27Al", "quadrupole_coupling_size_MHz": 5.03, "highest_NQR_line_MHz": 1.51}, "Sn1": {"Vzz_1e21_V_per_m2": -17.3, "asymmetry": 0.0}, "Sn2": {"Vzz_1e21_V_per_m2": -17.7, "asymmetry": 0.0}, "Sn3": {"Vzz_1e21_V_per_m2": 2.12, "asymmetry": 0.12}}}, "ground_state": {"method": "r²SCAN", "program": "dft", "energy_above_hull_meV_per_atom": 20, "magnetic_order": "none"}, "notes_on_the_results": {"notes": ["By Löwdin's projections, Al's p orbital along the axis of Vzz holds 0.75 electrons, and the two across it 0.69 each on average. These counts move charge from anions to cations, so they compare only between sites with like neighbours, and to about 0.03 electron. In our tests an imbalance of under 0.2 electron followed the gradient poorly.", "At Sr, Zn1, Zn2, Sn1, Sn2 and Sn3, a coarser mesh of k-points may change the gradient by up to a quarter, or by 0.04 × 10²¹ V/m² where it is small."]}, "run_times": {"this_property": ["r²SCAN single point with electric field gradients, 2 runs (10 atoms): 10 s (768 k-points) and 29 s (1,620 k-points) on 16 vCPUs (AMD EPYC).", "r²SCAN single point (10 atoms, 384 k-points): 38 s on 4 vCPUs (AMD EPYC).", "Together these used 13 vCPU-minutes."]}}